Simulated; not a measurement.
{"formula": "LaPd6Pt6", "space_group": "Immm", "property": "plasma frequency and Fermi velocity", "method": {"name": "r²SCAN", "program": "The DFT code and BoltzTraP2 26.3.1", "known_error": "In our tests on 28 metals, its plasma frequencies missed the measured ones by 13% in the median and were mostly too high, most of all in the magnets Fe and FeSn, at 1.7 and 2.6 times the measured."}, "notes": ["BoltzTraP2 interpolated the bands from 2823 irreducible k-points. The sums over the Fermi surface are at 300 K, without spin–orbit coupling. The plasma frequency is Drude's, unscreened. All electrons are taken to have one mean free path λ, which isn't calculated. Correlations that make electrons heavier are left out."], "values": {"plasma_frequency_eV": 3.59, "rms_fermi_velocity_1e5_m_per_s": 2.63, "resistivity_times_mean_free_path_1e-16_ohm_m2": 11.4, "lowest_plasma_frequency_eV": 3.26, "highest_plasma_frequency_eV": 4.08, "resistivity_times_mean_free_path_along_best_axis_1e-16_ohm_m2": 9.75, "resistivity_times_mean_free_path_along_worst_axis_1e-16_ohm_m2": 13.5}, "structure": {"cell": {"a": 5.311, "b": 9.032, "c": 9.128}, "sites": [["La", "2a", 0, 0, 0], ["Pd", "4g", 0, 0.3474, 0], ["Pd", "4i", 0, 0, 0.3489], ["Pd", "4j", 0.5, 0, 0.2058], ["Pt", "4h", 0, 0.2711, 0.5], ["Pt", "8k", 0.25, 0.25, 0.25]], "relaxed_in": "r²SCAN", "starting_structure": "a calculated one from the Alexandria database"}, "ground_state": {"method": "r²SCAN", "program": "dft", "energy_above_hull_meV_per_atom": 34, "magnetic_order": "none"}, "notes_on_the_results": {"notes": ["The plasma frequency is 4.08 eV along a, 3.37 along c and 3.26 along b, with a root mean square of 3.59. On their own k-mesh, these sums have 1.21 states per eV and atom at the Fermi level.", "The resistivity times λ is 9.75 × 10⁻¹⁶ Ω m² along a, 11.4 along b and 13.5 along c, with a harmonic mean of 11.4."]}, "run_times": {"this_property": ["r²SCAN single point with band energies, 13 runs (13 atoms, 256 k-points): from 12 s (bands at 72 k-points) to 59 s (bands at 320 k-points) on 16 vCPUs, summing to 6.8 min.", "BoltzTraP2, band interpolation and Boltzmann transport, 5 runs (13 atoms): from 5 s (11 bands, 407 irreducible k-points) to 44 s (11 bands, 2,823 irreducible k-points) on 4 vCPUs (Intel Xeon), summing to 78 s.", "Together these used 1.9 vCPU-hours."]}}